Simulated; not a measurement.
{"formula": "KSr2NpO5", "space_group": "Immm", "property": "relaxed structure and formation energy", "method": {"name": "r²SCAN+U (U = 1 eV on Np)", "program": "dft", "known_error": "On 18 oxides and halides of Np and Pu in our tests, each left out of the fit of its elements' energies, it missed measured formation enthalpies by 0.04 eV per atom on average, but, partly against estimated enthalpies, it put some halides 0.05 to 0.27 too low."}, "notes": ["A learned potential took the relaxation's first steps, and DFT finished it. No distortion of lower symmetry was looked for, except any that an order of spins or orbitals brings, so the crystal may be unstable against one.", "The values with spin–orbit coupling rest on a further run, with no atom moved and the spins started along c. All the others leave it out.", "The hull is built from a list of measured and predicted phases of these elements, in the same method. Most of those were relaxed by a learned potential and then loosely by DFT, which in a few left the potential's cell as it was.", "The energies of the metals with a U, and of O₂, F₂ and Cl₂, each have a shift that is fitted to measured formation enthalpies.", "A label such as O1 counts that element's sites, in the structure's order.", "The formation energy is relative to bcc K, fcc Sr (ferromagnetic in r²SCAN, unlike the real metal; the moments lower that metal by about 8 meV per Sr atom), Np's fitted energy and O₂'s fitted energy.", "Our list of phases has no other structure of this formula, so none was compared.", "The moments on neptunium are the spins alone, without the orbital moment, which opposes the spin and is usually as large or larger. The real moments on neptunium, and their order, may be quite different, or they may vanish.", "Neptunium has no stable isotope, so this crystal is radioactive.", "Its gap is called direct or indirect in the zone of the magnetic cell, which is twice as large as the crystal's primitive cell and folds its bands.", "The formation energy isn't corrected for spin–orbit coupling.", "In our tests on NpO₂ and PuO₂, the gap in r²SCAN+U was 0.9 to 1.4 eV too narrow (against the measured gaps in McCleskey et al., J. Appl. Phys. 113, 013515, 2013).", "With spin–orbit coupling a gap in r²SCAN+U is usually too narrow, so it needn't be nearer the real one than the gap without.", "r²SCAN+U can choose the wrong magnetic order, or give one to a crystal that really has none."], "caution": "Some of these results are doubtful; see the notes after them.", "values": {"formation_energy_eV_per_atom": -2.983, "energy_above_hull_meV_per_atom": 55, "band_gap_eV": 1.91, "gap_is_direct": false, "least_direct_gap_eV": 1.92, "density_g_per_cm3": 5.52, "volume_Å3_per_atom": 17.77, "magnetic_order": "antiferromagnetic", "kind_of_order_is_decided_in_this_method": true, "net_moment_μB_per_formula_unit": 0.0, "band_gap_with_spin_orbit_eV": 1.67, "dimensions_of_bonding": 3, "is_polar": false, "nearest_neighbours_Å": {"Np–O": 2.12, "Sr–O": 2.41, "K–O": 3.13}, "neighbours": {"K": "10 O (2 at 3.13 and 8 at 3.21 Å)", "Sr": "7 O (2 at 2.41, 1 at 2.60 and 4 at 2.77 Å)", "Np": "6 O (4 at 2.12 and 2 at 2.17 Å) [NpO₆ octahedron, angles 82 to 98°]", "O1": "2 Np at 2.17 Å (180° apart), 2 Sr at 2.60 Å and 2 K at 3.13 Å", "O2": "1 Np at 2.12 Å, 3 Sr (1 at 2.41 and 2 at 2.77 Å) and 2 K at 3.21 Å"}, "shortest_distances_of_other_pairs_Å": {"Sr–Np": 3.39, "K–Np": 3.81, "Sr–Sr": 3.87, "K–Sr": 3.94}, "lowest_mixture_of_other_formulas": [{"formula": "K3Sr2NpO6", "space_group": "C2/m", "share_of_atoms": 0.333, "formation_energy_eV_per_atom": -2.689, "structure_is_from": "Alexandria"}, {"formula": "Sr2NpO4", "space_group": "Pbam", "share_of_atoms": 0.292, "formation_energy_eV_per_atom": -3.36, "structure_is_from": "OQMD"}, {"formula": "Sr3NpO6", "space_group": "R-3", "share_of_atoms": 0.278, "formation_energy_eV_per_atom": -3.249, "structure_is_from": "Alexandria"}, {"formula": "K2NpO4", "space_group": "I4/mmm", "share_of_atoms": 0.097, "formation_energy_eV_per_atom": -2.67, "structure_is_from": "the Materials Project"}], "energy_above_that_mixture_meV_per_atom": 55}, "structure": {"cell": {"a": 4.349, "b": 6.252, "c": 11.767}, "sites": [["K", "2a", 0, 0, 0], ["Sr", "4j", 0.5, 0, 0.2789], ["Np", "2c", 0.5, 0.5, 0], ["O", "2d", 0.5, 0, 0.5], ["O", "8l", 0, 0.2226, 0.3637]], "relaxed_in": "r²SCAN+U (U = 1 eV on Np)", "before_relaxation": {"source": "a calculated one from the Alexandria database", "space_group": "Immm", "cell": {"a": 4.322, "b": 6.338, "c": 11.863}, "sites": [["K", "2a", 0, 0, 0], ["Sr", "4j", 0.5, 0, 0.2778], ["Np", "2c", 0.5, 0.5, 0], ["O", "2d", 0.5, 0, 0.5], ["O", "8l", 0, 0.2229, 0.3647]]}}, "notes_on_the_results": {"notes": ["Through its 7 O, Sr shares faces with 2 Np, edges with 6 Sr, and corners with 1 Sr and 2 Np. Through its 6 O, Np shares faces with 4 Sr, and corners with 4 Sr and 2 Np (Np–O–Np 180°). That count leaves out K.", "Occupations of the f shells' natural orbitals, out of 1 for each spin, with U = 1 eV on Np: Np, majority 0.99 × 2, 0.34, 0.28, 0.16, 0.11, 0.09 and minority 0.21, 0.18, 0.15, 0.09, 0.08, 0.06, 0.00. These 5f orbitals are found without spin–orbit coupling, which would mix them, so the real states are combinations of them.", "The electrons with a U may settle in several states, and this is the lowest that a search found in this cell."]}, "run_times": {"relaxation_and_ground_state": ["The learned potential PET-OMat, first guess at the structure, which DFT may not use (9 atoms): 7 s on 4 vCPUs (AMD EPYC).", "r²SCAN+U single point, 19 runs: from 10 s (9 atoms, 48 k-points, light settings) to 2.2 min (9 atoms, 288 k-points, spin-polarised) on 4 vCPUs (Intel Xeon), summing to 12 min.", "r²SCAN+U single point, 2 runs (spin-polarised): 12 s (18 atoms, 144 k-points) and 22 s (9 atoms, 72 k-points) on 16 vCPUs.", "r²SCAN+U search for the lowest filling of the orbitals, 2 runs (spin-polarised, light settings): 18 s (18 atoms, 12 k-points) and 40 s (9 atoms, 16 k-points) on 4 vCPUs (Intel Xeon).", "r²SCAN+U relaxation (9 atoms, 72 k-points, spin-polarised, 8 steps): 2.6 min on 4 vCPUs (Intel Xeon).", "r²SCAN+U single point with band energies, 3 runs (18 atoms, spin-polarised): from 16 s (30 k-points, bands at 11 k-points) to 63 s (144 k-points, bands at 89 k-points) on 16 vCPUs, summing to 97 s.", "r²SCAN+U+SOC single point with band energies, 2 runs (18 atoms, 30 k-points): 2.1 min (bands at 11 k-points) and 4.0 min (with a search for the band edges over many further k-points) on 16 vCPUs.", "Together these used 3.3 vCPU-hours."]}}